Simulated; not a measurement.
{"formula": "CaCu3Co4O12", "space_group": "Im-3", "property": "magnetic ground state among collinear orders", "method": {"name": "r²SCAN+U (U = 2.3 eV on Co)", "program": "dft", "known_error": "On oxides and halides with a U in our tests, it told rightly whether a magnet has a net moment or is an antiferromagnet in 158 of 184, missed measured ordered moments by 0.3 μB on average, and gave an order to 10 of 11 that really have none. Its competing phases and elements may have used any of our builds. Put on one zero, their energies agreed within 0.13 meV per atom in nine of ten, but about one magnetic run in fifty ended in another state."}, "notes": ["The moments are spins alone, and a site's is that within a sphere whose radius is about 0.4 of its atom's shortest bond.", "r²SCAN binds monovalent Cu in oxides too weakly against divalent Cu and the metal, by about 0.1 eV for each Cu atom in our test against measurement. So it makes Cu₂O unstable against CuO and Cu, though the real one is stable."], "caution": "Some of these results are doubtful; see the notes after them.", "values": {"magnetic_order": "ferromagnetic", "kind_of_order_is_decided_in_this_method": true, "net_moment_μB_per_formula_unit": 0.42, "magnetisation_T": 0.028, "site_moments_μB": {"Co": 0.03, "O": [0.06, -0.05]}, "spin_polarisation_at_fermi_level_percent": -32, "list_of_orders": [{"order": "parallel spins", "energy_meV_per_magnetic_atom": 0}, {"order": "no moments", "energy_meV_per_magnetic_atom": 11.9}, {"order": "parallel spins (1.7 μB on Co)", "energy_meV_per_magnetic_atom": 73}, {"order": "spins opposed in 1/6 of the Co–Co pairs at 3.54 Å and 1/3 at 5.01 Å (1.7 μB on Co)", "energy_meV_per_magnetic_atom": 124}]}, "structure": {"cell": {"a": 7.089}, "sites": [["Ca", "2a", 0, 0, 0], ["Cu", "6b", 0, 0.5, 0.5], ["Co", "8c", 0.25, 0.25, 0.25], ["O", "24g", 0, 0.1751, 0.3095]], "relaxed_in": "r²SCAN+U (U = 2.3 eV on Co)", "starting_structure": "a calculated one from the Materials Project"}, "measured": ["Measurements find no magnetic order (a paramagnetic metal; quoted by Cheng et al., Physical Review B, 2011)."], "ground_state": {"method": "r²SCAN+U", "program": "dft", "energy_above_hull_meV_per_atom": 47}, "notes_on_the_results": {"notes": ["By their coarse meshes of k-points, the list's energies can be several meV off.", "The polarisation is averaged over about 0.1 eV, and is negative since it favours the minority spin.", "One compound that might be among its lowest competing phases, Cu₅Co₁₉O₃₂ (structure by analogy, space group R3m, with 56 atoms in its primitive cell), went uncalculated, so the energy above the hull may be too low.", "This is the lowest state found from 17 collinear starts. The list's distances and energies, per Co, are from rougher runs with fewer k-points, on the structure relaxed from parallel spins. With the two compared states relaxed and with the full k-points, the best other state lies 11.5 meV per Co higher. The list leaves out further states, from +173 up.", "In its magnetic order, a distortion strains the crystal by up to 0.2%, which is averaged out in the structure that is given.", "A run that starts from free atoms' orbitals, with high parallel spins, ends instead in another metallic state with moments of 1.8 μB. That lies 5 meV per atom above the lowest state that a search of the orbitals finds, with both on a starting guess that a learned potential had relaxed and DFT hadn't.", "The ground state's Fermi level lies about 0.2 eV below a gap of about 0.5 eV, with 1 hole between them for every 20 atoms. It isn't a half-metal: the majority spin has a gap of 0.74 eV, but the Fermi level lies 0.16 eV below it.", "The crystal comes out as a metal with its U, which suits insulators: a U favours moments, and an order of charges or orbitals that would open a gap can be missed."]}}